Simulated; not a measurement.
{"formula": "Co2FeGa", "space_group": "P4/mmm", "property": "relaxed structure and formation energy", "method": {"name": "r²SCAN", "program": "dft", "known_error": "On magnetic metals in our tests, it missed measured formation enthalpies by 0.08 eV per atom and volumes by 2% on average. Its competing phases and elements may have used any of our builds. Put on one zero, their energies agreed within 0.13 meV per atom in nine of ten, but about one magnetic run in fifty ended in another state."}, "notes": ["A learned potential took the relaxation's first steps, and DFT finished it. No distortion of lower symmetry was looked for, except any that an order of spins or orbitals brings, so the crystal may be unstable against one.", "The hull is built from a list of measured and predicted phases of these elements, in the same method. Most of those were relaxed by a learned potential and then loosely by DFT, which in a few left the potential's cell as it was.", "In our tests the cohesive energies of 22 transition metals missed by 0.4 eV per atom on average, and a compound carries its elements' errors in proportion.", "The states at the Fermi level are averaged over about 0.1 eV.", "r²SCAN puts the magnetic metals Cr, Fe and Co too low in energy beside many of their compounds, so one that has been made can seem unstable, most of all where that element is among its competing phases. In our tests, the formation energies of CoSb, Co₂P, Zr₂Co, HfCo₂, FeGe, FeSi and Cr₃Si lay about 0.1 to 0.2 eV per atom above measured ones, but those of Pt's alloys with Cr or Fe (CrPt₃, FePt, FePt₃ and Fe₃Pt) lay about as far below.", "r²SCAN can give a metal moments that are too large, or that the real one lacks, and can choose the wrong order."], "structure": {"cell": {"a": 3.985, "c": 2.891}, "sites": [["Co", "2e", 0, 0.5, 0.5], ["Fe", "1a", 0, 0, 0], ["Ga", "1c", 0.5, 0.5, 0]], "relaxed_in": "r²SCAN", "before_relaxation": {"source": "a calculated one from the Open Quantum Materials Database", "space_group": "P4/mmm", "cell": {"a": 3.984, "c": 2.942}, "sites": [["Co", "2e", 0, 0.5, 0.5], ["Fe", "1a", 0, 0, 0], ["Ga", "1c", 0.5, 0.5, 0]]}}, "values": {"formation_energy_eV_per_atom": -0.205, "energy_above_hull_meV_per_atom": 47, "cohesive_energy_eV_per_atom": 4.44, "band_gap_eV": 0.0, "states_at_fermi_level_per_eV_per_atom": 0.35, "unenhanced_sommerfeld_coefficient_mJ_per_K2_per_mol_of_atoms": 0.83, "density_g_per_cm3": 8.8, "volume_Å3_per_atom": 11.48, "magnetic_order": "ferromagnetic", "kind_of_order_is_decided_in_this_method": true, "net_moment_μB_per_formula_unit": 5.14, "dimensions_of_bonding": 3, "is_polar": false, "nearest_neighbours_Å": {"Co–Fe": 2.46, "Co–Ga": 2.46}, "neighbours": {"Co": "4 Fe at 2.46 Å, 4 Ga at 2.46 Å and 6 Co (4 at 2.82 and 2 at 2.89 Å)", "Fe": "8 Co at 2.46 Å, 4 Ga at 2.82 Å and 2 Fe at 2.89 Å", "Ga": "8 Co at 2.46 Å, 4 Fe at 2.82 Å and 2 Ga at 2.89 Å"}, "lowest_mixture_of_other_formulas": [{"formula": "Fe3Co8Ga5", "space_group": "R-3m", "share_of_atoms": 0.571, "formation_energy_eV_per_atom": -0.229, "structure_is_by_analogy": true}, {"formula": "Fe2Co3Ga", "space_group": "P-3m1", "share_of_atoms": 0.429, "formation_energy_eV_per_atom": -0.25, "structure_is_from": "Alexandria"}], "energy_above_that_mixture_meV_per_atom": 33}, "measured": ["Measured on Co2FeGa (Fm-3m): band gap 0 eV (metallic, no gap).", "Measured on Co2FeGa (Fm-3m): formation enthalpy -103.2 kJ/mol (powder, 298 K, high-temperature direct synthesis calorimetry).", "Measured on Co2FeGa (Fm-3m): formation enthalpy -103.2 kJ/mol, or -0.2674 eV/atom (powder, 298 K, high-temperature direct synthesis calorimetry).", "Measured on Co2FeGa (Fm-3m): saturation moment per atom 1.3 μB (low temperature compared to Tc, SQUID magnetometry).", "Measured on Co2FeGa (Fm-3m): saturation moment per atom 1.29 μB.", "Measured on Co2FeGa (Fm-3m): saturation moment per atom 1.26 μB.", "Measured on GaFeCo2 (Fm-3m): volume 11.80 Å³/atom (diffraction)."], "notes_on_the_results": {"notes": ["The formation energy is relative to ferromagnetic fcc Co (lower in r²SCAN than its usual form), ferromagnetic bcc Fe and α-Ga.", "The crystal lies 47 meV per atom above another structure of this formula, a measured one (COD 1524168) in space group Fm-3m. That structure has a formation energy of −0.252 eV per atom and 11.4 Å³ per atom, and is listed with 4 atoms in its primitive cell. On its own mesh of k-points, that structure's gap is zero in r²SCAN."]}, "run_times": {"relaxation_and_ground_state": ["The learned potential PET-OMat, first guess at the structure, which DFT may not use (4 atoms): 10 s on 4 vCPUs (AMD EPYC).", "r²SCAN single point, 14 runs: from 7 s (4 atoms, 686 k-points, light settings) to 92 s (8 atoms, 384 k-points, spin-polarised, light settings) on 4 vCPUs (Intel Xeon), summing to 5.8 min.", "r²SCAN single point, 2 runs (spin-polarised): 8 s (16 atoms, 256 k-points, light settings) and 14 s (8 atoms, 980 k-points) on 16 vCPUs (AMD EPYC).", "r²SCAN relaxation (4 atoms, 784 k-points, spin-polarised, 6 steps): 28 s on 4 vCPUs (Intel Xeon).", "r²SCAN relaxation, 3 runs (spin-polarised, 6 steps): from 9 s (8 atoms, 420 k-points) to 19 s (8 atoms, 392 k-points) on 16 vCPUs, summing to 40 s.", "r²SCAN single point with band energies (4 atoms, 4,536 k-points, bands at 405 k-points, spin-polarised): 7 s on 16 vCPUs (AMD EPYC).", "Together these used 44 vCPU-minutes."]}}